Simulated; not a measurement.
{"formula": "Ba2NbN3", "space_group": "C2/c", "property": "shifts of the vibrations at Γ with pressure", "method": {"name": "harmonic modes at Γ, from force constants by perturbation theory in r²SCAN, in cells with 2% less and more volume, with the shape and atoms relaxed", "program": "The DFT code, with our own scripts for the modes and their slopes", "known_error": "In our tests on 14 insulators without moments, half of 62 measured slopes, all under 10 cm⁻¹ per GPa, were met within 0.4, and nine in ten within 1.1."}, "notes": ["A Grüneisen parameter is −d ln ν/d ln V, and a slope is that times the frequency over the bulk modulus, both at zero pressure and 0 K.", "Under 50 cm⁻¹ neither a Grüneisen parameter nor a slope counts as a value, since a small error in the forces can change them much.", "In our tests, two codes' Grüneisen parameters differed by up to 0.15 for lines above 170 cm⁻¹, and mostly by up to 0.4 for those from 90 to 150, and none under 90 was compared. For a line near 90 cm⁻¹ that pressure softens fast, they were −5.9 and −4.4.", "Polar modes are taken at their transverse frequencies.", "The cell's angles change too, so the axes' changes needn't add up to the volume's.", "The remaining notes are on the crystal's structure and ground state.", "The gap in r²SCAN is typically 20 to 30% too narrow, by our tests."], "structure": {"cell": {"a": 6.174, "b": 11.815, "c": 13.278, "beta": 91.49}, "sites": [["Ba", "8f", 0.2426, 0.1138, 0.4237], ["Ba", "8f", 0.2464, 0.1986, 0.8569], ["Nb", "8f", 0.2386, 0.498, 0.3338], ["N", "4e", 0, 0.0063, 0.25], ["N", "4e", 0, 0.567, 0.25], ["N", "8f", 0.1852, 0.3435, 0.3707], ["N", "8f", 0.223, 0.0895, 0.0495]], "relaxed_in": "r²SCAN", "starting_structure": "a calculated one from the Materials Project"}, "values": {"highest_mode_slope_cm-1_per_GPa": 3.8, "highest_mode_gruneisen_parameter": 0.28, "least_gruneisen_parameter_of_modes_from_50_cm-1": 0.06, "modes": [{"frequency_cm-1": 45, "symmetry": "Bg", "allowed_in": "Raman", "gruneisen_parameter": null, "slope_cm-1_per_GPa": null, "kinetic_energy_and_motion": "Ba 70%, Nb 21%"}, {"frequency_cm-1": 52, "symmetry": "Bu", "allowed_in": "infrared", "gruneisen_parameter": 1.9, "slope_cm-1_per_GPa": 1.5, "kinetic_energy_and_motion": "Ba 84%"}, {"frequency_cm-1": 56, "symmetry": "Au", "allowed_in": "infrared", "gruneisen_parameter": 2.4, "slope_cm-1_per_GPa": 2.0, "kinetic_energy_and_motion": "Ba 89%"}, {"frequency_cm-1": 57, "symmetry": "Ag", "allowed_in": "Raman", "gruneisen_parameter": 2.4, "slope_cm-1_per_GPa": 2.1, "kinetic_energy_and_motion": "Ba 79%"}, {"frequency_cm-1": 62, "symmetry": "Ag", "allowed_in": "Raman", "gruneisen_parameter": 3.2, "slope_cm-1_per_GPa": 3.0, "kinetic_energy_and_motion": "Ba 69%, Nb 18%"}, {"frequency_cm-1": 69, "symmetry": "Bg", "allowed_in": "Raman", "gruneisen_parameter": 2.6, "slope_cm-1_per_GPa": 2.7, "kinetic_energy_and_motion": "Ba 95%"}, {"frequency_cm-1": 71, "symmetry": "Ag", "allowed_in": "Raman", "gruneisen_parameter": 2.1, "slope_cm-1_per_GPa": 2.2, "kinetic_energy_and_motion": "Ba 84%"}, {"frequency_cm-1": 72, "symmetry": "Au", "allowed_in": "infrared", "gruneisen_parameter": 3.1, "slope_cm-1_per_GPa": 3.4, "kinetic_energy_and_motion": "Ba 95%"}, {"frequency_cm-1": 74, "symmetry": "Bu", "allowed_in": "infrared", "gruneisen_parameter": 2.6, "slope_cm-1_per_GPa": 2.9, "kinetic_energy_and_motion": "Ba 90%"}, {"frequency_cm-1": 78, "symmetry": "Bg", "allowed_in": "Raman", "gruneisen_parameter": 2.1, "slope_cm-1_per_GPa": 2.5, "kinetic_energy_and_motion": "Ba 92%"}, {"frequency_cm-1": 88, "symmetry": "Bu", "allowed_in": "infrared", "gruneisen_parameter": 2.3, "slope_cm-1_per_GPa": 3.0, "kinetic_energy_and_motion": "Ba 85%"}, {"frequency_cm-1": 96, "symmetry": "Bg", "allowed_in": "Raman", "gruneisen_parameter": 1.1, "slope_cm-1_per_GPa": 1.5, "kinetic_energy_and_motion": "Ba 97%"}, {"frequency_cm-1": 98, "symmetry": "Ag", "allowed_in": "Raman", "gruneisen_parameter": 2.0, "slope_cm-1_per_GPa": 3.0, "kinetic_energy_and_motion": "Ba 99%"}, {"frequency_cm-1": 99, "symmetry": "Au", "allowed_in": "infrared", "gruneisen_parameter": 2.1, "slope_cm-1_per_GPa": 3.2, "kinetic_energy_and_motion": "Ba 90%"}, {"frequency_cm-1": 102, "symmetry": "Bg", "allowed_in": "Raman", "gruneisen_parameter": 1.3, "slope_cm-1_per_GPa": 2.0, "kinetic_energy_and_motion": "Ba 85%"}, {"frequency_cm-1": 104, "symmetry": "Ag", "allowed_in": "Raman", "gruneisen_parameter": 1.6, "slope_cm-1_per_GPa": 2.6, "kinetic_energy_and_motion": "Ba 94%"}, {"frequency_cm-1": 106, "symmetry": "Au", "allowed_in": "infrared", "gruneisen_parameter": 2.0, "slope_cm-1_per_GPa": 3.3, "kinetic_energy_and_motion": "Ba 94%"}, {"frequency_cm-1": 111, "symmetry": "Bu", "allowed_in": "infrared", "gruneisen_parameter": 1.4, "slope_cm-1_per_GPa": 2.4, "kinetic_energy_and_motion": "Ba 96%"}, {"frequency_cm-1": 114, "symmetry": "Au", "allowed_in": "infrared", "gruneisen_parameter": 1.4, "slope_cm-1_per_GPa": 2.4, "kinetic_energy_and_motion": "Ba 89%"}, {"frequency_cm-1": 116, "symmetry": "Bu", "allowed_in": "infrared", "gruneisen_parameter": 2.1, "slope_cm-1_per_GPa": 3.6, "kinetic_energy_and_motion": "N 34%, Ba 34%, Nb 31%"}, {"frequency_cm-1": 121, "symmetry": "Bg", "allowed_in": "Raman", "gruneisen_parameter": 1.2, "slope_cm-1_per_GPa": 2.2, "kinetic_energy_and_motion": "Ba 79%"}, {"frequency_cm-1": 122, "symmetry": "Ag", "allowed_in": "Raman", "gruneisen_parameter": 1.3, "slope_cm-1_per_GPa": 2.5, "kinetic_energy_and_motion": "Ba 89%"}, {"frequency_cm-1": 126, "symmetry": "Bg", "allowed_in": "Raman", "gruneisen_parameter": 2.0, "slope_cm-1_per_GPa": 3.9, "kinetic_energy_and_motion": "Nb 41%, Ba 41%, N 19%"}, {"frequency_cm-1": 132, "symmetry": "Au", "allowed_in": "infrared", "gruneisen_parameter": 2.2, "slope_cm-1_per_GPa": 4.4, "kinetic_energy_and_motion": "Ba 45%, Nb 35%, N 21%"}, {"frequency_cm-1": 133, "symmetry": "Ag", "allowed_in": "Raman", "gruneisen_parameter": 1.7, "slope_cm-1_per_GPa": 3.5, "kinetic_energy_and_motion": "N 59%, Ba 30%"}, {"frequency_cm-1": 146, "symmetry": "Bu", "allowed_in": "infrared", "gruneisen_parameter": 2.1, "slope_cm-1_per_GPa": 4.5, "kinetic_energy_and_motion": "N 43%, Ba 36%, Nb 21%"}, {"frequency_cm-1": 149, "symmetry": "Ag", "allowed_in": "Raman", "gruneisen_parameter": 2.1, "slope_cm-1_per_GPa": 4.8, "kinetic_energy_and_motion": "Ba 43%, N 34%, Nb 23%"}, {"frequency_cm-1": 155, "symmetry": "Bg", "allowed_in": "Raman", "gruneisen_parameter": 1.8, "slope_cm-1_per_GPa": 4.3, "kinetic_energy_and_motion": "Nb 41%, N 35%, Ba 23%"}, {"frequency_cm-1": 157, "symmetry": "Au", "allowed_in": "infrared", "gruneisen_parameter": 1.3, "slope_cm-1_per_GPa": 3.1, "kinetic_energy_and_motion": "N 68%, Nb 20%"}, {"frequency_cm-1": 163, "symmetry": "Bu", "allowed_in": "infrared", "gruneisen_parameter": 1.4, "slope_cm-1_per_GPa": 3.5, "kinetic_energy_and_motion": "Nb 51%, N 36%"}, {"frequency_cm-1": 173, "symmetry": "Bu", "allowed_in": "infrared", "gruneisen_parameter": 2.28, "slope_cm-1_per_GPa": 6.0, "kinetic_energy_and_motion": "N 58%, Ba 23%, Nb 18%"}, {"frequency_cm-1": 177, "symmetry": "Bg", "allowed_in": "Raman", "gruneisen_parameter": 1.02, "slope_cm-1_per_GPa": 2.7, "kinetic_energy_and_motion": "Nb 53%, N 36%"}, {"frequency_cm-1": 193, "symmetry": "Bg", "allowed_in": "Raman", "gruneisen_parameter": 1.4, "slope_cm-1_per_GPa": 4.1, "kinetic_energy_and_motion": "N 69%, Nb 26%"}, {"frequency_cm-1": 193, "symmetry": "Au", "allowed_in": "infrared", "gruneisen_parameter": 0.9, "slope_cm-1_per_GPa": 2.6, "kinetic_energy_and_motion": "N 91%"}, {"frequency_cm-1": 196, "symmetry": "Ag", "allowed_in": "Raman", "gruneisen_parameter": 0.99, "slope_cm-1_per_GPa": 2.9, "kinetic_energy_and_motion": "N 55%, Nb 38%"}, {"frequency_cm-1": 214, "symmetry": "Au", "allowed_in": "infrared", "gruneisen_parameter": 1.18, "slope_cm-1_per_GPa": 3.8, "kinetic_energy_and_motion": "N 66%, Nb 21%"}, {"frequency_cm-1": 229, "symmetry": "Ag", "allowed_in": "Raman", "gruneisen_parameter": 0.8, "slope_cm-1_per_GPa": 2.8, "kinetic_energy_and_motion": "N 56%, Nb 42%"}, {"frequency_cm-1": 242, "symmetry": "Bg", "allowed_in": "Raman", "gruneisen_parameter": 0.52, "slope_cm-1_per_GPa": 1.9, "kinetic_energy_and_motion": "N 99%"}, {"frequency_cm-1": 253, "symmetry": "Bu", "allowed_in": "infrared", "gruneisen_parameter": 0.08, "slope_cm-1_per_GPa": 0.3, "kinetic_energy_and_motion": "N 95%"}, {"frequency_cm-1": 260, "symmetry": "Bg", "allowed_in": "Raman", "gruneisen_parameter": 0.59, "slope_cm-1_per_GPa": 2.3, "kinetic_energy_and_motion": "N 91%"}, {"frequency_cm-1": 266, "symmetry": "Au", "allowed_in": "infrared", "gruneisen_parameter": 0.82, "slope_cm-1_per_GPa": 3.3, "kinetic_energy_and_motion": "Nb 50%, N 48%"}, {"frequency_cm-1": 269, "symmetry": "Ag", "allowed_in": "Raman", "gruneisen_parameter": 1.25, "slope_cm-1_per_GPa": 5.1, "kinetic_energy_and_motion": "N 84%, Nb 15%"}, {"frequency_cm-1": 279, "symmetry": "Bu", "allowed_in": "infrared", "gruneisen_parameter": 0.62, "slope_cm-1_per_GPa": 2.6, "kinetic_energy_and_motion": "N 86%"}, {"frequency_cm-1": 309, "symmetry": "Bu", "allowed_in": "infrared", "gruneisen_parameter": 0.06, "slope_cm-1_per_GPa": 0.3, "kinetic_energy_and_motion": "N 78%, Nb 22%"}, {"frequency_cm-1": 325, "symmetry": "Bu", "allowed_in": "infrared", "gruneisen_parameter": 0.13, "slope_cm-1_per_GPa": 0.6, "kinetic_energy_and_motion": "N 79%, Nb 20%"}, {"frequency_cm-1": 332, "symmetry": "Bg", "allowed_in": "Raman", "gruneisen_parameter": 0.08, "slope_cm-1_per_GPa": 0.4, "kinetic_energy_and_motion": "N 85%"}, {"frequency_cm-1": 333, "symmetry": "Au", "allowed_in": "infrared", "gruneisen_parameter": 0.27, "slope_cm-1_per_GPa": 1.4, "kinetic_energy_and_motion": "N 83%, Nb 16%"}, {"frequency_cm-1": 336, "symmetry": "Ag", "allowed_in": "Raman", "gruneisen_parameter": 0.21, "slope_cm-1_per_GPa": 1.0, "kinetic_energy_and_motion": "N 95%"}, {"frequency_cm-1": 340, "symmetry": "Au", "allowed_in": "infrared", "gruneisen_parameter": 0.18, "slope_cm-1_per_GPa": 0.9, "kinetic_energy_and_motion": "N 72%, Nb 27%"}, {"frequency_cm-1": 351, "symmetry": "Bg", "allowed_in": "Raman", "gruneisen_parameter": 0.41, "slope_cm-1_per_GPa": 2.2, "kinetic_energy_and_motion": "N 89%"}, {"frequency_cm-1": 358, "symmetry": "Ag", "allowed_in": "Raman", "gruneisen_parameter": 0.3, "slope_cm-1_per_GPa": 1.6, "kinetic_energy_and_motion": "N 69%, Nb 30%"}, {"frequency_cm-1": 366, "symmetry": "Bg", "allowed_in": "Raman", "gruneisen_parameter": 0.75, "slope_cm-1_per_GPa": 4.2, "kinetic_energy_and_motion": "N 96%"}, {"frequency_cm-1": 381, "symmetry": "Ag", "allowed_in": "Raman", "gruneisen_parameter": 0.4, "slope_cm-1_per_GPa": 2.3, "kinetic_energy_and_motion": "N 69%, Nb 30%"}, {"frequency_cm-1": 386, "symmetry": "Au", "allowed_in": "infrared", "gruneisen_parameter": 0.4, "slope_cm-1_per_GPa": 2.4, "kinetic_energy_and_motion": "N 70%, Nb 29%"}, {"frequency_cm-1": 393, "symmetry": "Bu", "allowed_in": "infrared", "gruneisen_parameter": 0.68, "slope_cm-1_per_GPa": 4.0, "kinetic_energy_and_motion": "N 97%"}, {"frequency_cm-1": 465, "symmetry": "Ag", "allowed_in": "Raman", "gruneisen_parameter": 1.21, "slope_cm-1_per_GPa": 8.5, "kinetic_energy_and_motion": "N 69%, Nb 31%"}, {"frequency_cm-1": 469, "symmetry": "Au", "allowed_in": "infrared", "gruneisen_parameter": 1.21, "slope_cm-1_per_GPa": 8.5, "kinetic_energy_and_motion": "N 72%, Nb 28%"}, {"frequency_cm-1": 636, "symmetry": "Ag", "allowed_in": "Raman", "gruneisen_parameter": 0.64, "slope_cm-1_per_GPa": 6.1, "kinetic_energy_and_motion": "N 80%, Nb 20%; stretches Nb–N"}, {"frequency_cm-1": 638, "symmetry": "Bg", "allowed_in": "Raman", "gruneisen_parameter": 0.47, "slope_cm-1_per_GPa": 4.5, "kinetic_energy_and_motion": "N 81%, Nb 19%; stretches Nb–N"}, {"frequency_cm-1": 640, "symmetry": "Bu", "allowed_in": "infrared", "gruneisen_parameter": 0.5, "slope_cm-1_per_GPa": 4.8, "kinetic_energy_and_motion": "N 83%, Nb 17%; stretches Nb–N"}, {"frequency_cm-1": 659, "symmetry": "Bu", "allowed_in": "infrared", "gruneisen_parameter": 0.6, "slope_cm-1_per_GPa": 5.9, "kinetic_energy_and_motion": "N 82%, Nb 18%; stretches Nb–N"}, {"frequency_cm-1": 666, "symmetry": "Au", "allowed_in": "infrared", "gruneisen_parameter": 0.67, "slope_cm-1_per_GPa": 6.7, "kinetic_energy_and_motion": "N 82%, Nb 18%; stretches Nb–N"}, {"frequency_cm-1": 675, "symmetry": "Bg", "allowed_in": "Raman", "gruneisen_parameter": 0.52, "slope_cm-1_per_GPa": 5.3, "kinetic_energy_and_motion": "N 89%; stretches Nb–N"}, {"frequency_cm-1": 679, "symmetry": "Bu", "allowed_in": "infrared", "gruneisen_parameter": 0.61, "slope_cm-1_per_GPa": 6.3, "kinetic_energy_and_motion": "N 90%; stretches Nb–N"}, {"frequency_cm-1": 740, "symmetry": "Bg", "allowed_in": "Raman", "gruneisen_parameter": 0.52, "slope_cm-1_per_GPa": 5.8, "kinetic_energy_and_motion": "N 86%; stretches Nb–N"}, {"frequency_cm-1": 777, "symmetry": "Ag", "allowed_in": "Raman", "gruneisen_parameter": 0.46, "slope_cm-1_per_GPa": 5.4, "kinetic_energy_and_motion": "N 93%; stretches Nb–N"}, {"frequency_cm-1": 788, "symmetry": "Au", "allowed_in": "infrared", "gruneisen_parameter": 0.5, "slope_cm-1_per_GPa": 5.9, "kinetic_energy_and_motion": "N 92%; stretches Nb–N"}, {"frequency_cm-1": 891, "symmetry": "Bu", "allowed_in": "infrared", "gruneisen_parameter": 0.3, "slope_cm-1_per_GPa": 4.0, "kinetic_energy_and_motion": "N 99%; stretches Nb–N"}, {"frequency_cm-1": 897, "symmetry": "Bg", "allowed_in": "Raman", "gruneisen_parameter": 0.28, "slope_cm-1_per_GPa": 3.8, "kinetic_energy_and_motion": "N 99%; stretches Nb–N"}], "bulk_modulus_GPa": 66, "percent_change_of_axes_for_1_percent_of_volume": {"a": 0.38, "b": 0.32, "c": 0.3}}, "ground_state": {"method": "r²SCAN", "program": "dft", "energy_above_hull_meV_per_atom": 0, "magnetic_order": "none"}, "notes_on_the_results": {"notes": ["A separate calculation of its harmonic spectrum, by frozen waves, found no imaginary mode at its own wavevectors."]}, "run_times": {"this_property": ["r²SCAN relaxation in a fixed cell, 7 runs (24 atoms, 108 k-points): from 28 s (4 steps) to 44 s (6 steps) on 16 vCPUs (AMD EPYC), summing to 4.0 min.", "r²SCAN DFPT Γ-point phonons with their ground state, 3 runs (24 atoms, 30 k-points): 38 to 77 s each on 16 vCPUs, summing to 2.7 min.", "Together these used 1.8 vCPU-hours."]}}